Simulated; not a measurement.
{"formula": "Y5Mg4In", "space_group": "P4/mmm", "property": "magnetic moments under pressure", "method": {"name": "r²SCAN, from cells of slightly less and more volume with the shape and atoms relaxed, at 0 K", "program": "dft", "known_error": "In our tests of r²SCAN on three strongly magnetic metals, the net moment's fall with pressure was within 12% of the measured one in two of them, but three times too small in YFe₂, and in 29 crystals whose d ln m/d ln V was 1 or more, another meta-GGA found no magnetic order in half, and typically differed by a factor of two in the rest."}, "caution": "The crystal's structure or ground state is in some doubt; see the notes after the results.", "values": {"log_moment_slope_with_log_volume": 1.78, "hydrostatic_bulk_modulus_GPa": 47.3}, "structure": {"cell": {"a": 3.804, "c": 18.95}, "sites": [["Y", "1a", 0, 0, 0], ["Y", "2g", 0, 0, 0.202], ["Y", "2g", 0, 0, 0.4018], ["Mg", "2h", 0.5, 0.5, 0.1011], ["Mg", "2h", 0.5, 0.5, 0.3008], ["In", "1d", 0.5, 0.5, 0.5]], "relaxed_in": "r²SCAN", "starting_structure": "a calculated one from the Alexandria database"}, "ground_state": {"method": "r²SCAN", "program": "dft", "energy_above_hull_meV_per_atom": 12, "magnetic_order": "ferrimagnetic", "kind_of_order_is_decided_in_this_method": false}, "notes_on_the_results": {"notes": ["With 2% less and more volume (steps of 0.02 in ln V), and the shape and atoms relaxed, in the same magnetic order, the pressure changes by +0.98 and −0.91 GPa, which is a bulk modulus of 47.3 GPa. Each 1% of volume changes a by 0.33% and c by 0.33%.", "The integral of the spin density's size, which is 0.06 μB per atom, changes by −3.78% when squeezed and by +3.34% when stretched, so d ln m/d ln V is 1.78. The net moment changes by −0.009 and +0.007 μB per formula unit.", "The remaining notes are on the crystal's structure and ground state.", "The magnetic order is undecided, since the lowest states are too close to rank with confidence. DFT often gives a metal weak moments that the real one lacks, so this one's may not be real."]}, "run_times": {"this_property": ["r²SCAN relaxation in a fixed cell, 7 runs (10 atoms, 324 k-points, spin-polarised): from 20 s (1 step) to 58 s (4 steps) on 16 vCPUs (AMD EPYC), summing to 3.8 min."]}}